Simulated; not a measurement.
{"formula": "ScCo6Ge6", "space_group": "P-62m", "property": "surface energy and work function", "of": {"face": "(1 0 -1 0)", "terminations": ["2 Ge, with 2 Co at 0.61 Å beneath it as cut", "ScCo2Ge2, with 2 Ge at 1.45 Å beneath it as cut"]}, "method": {"name": "r²SCAN on a slab", "program": "dft", "known_error": "In our r²SCAN tests on four faces of Fe and Ni, work functions were 0.25 to 1.0 eV too low, and Fe's mean surface energy matched measurement; other magnets' are untested."}, "notes": ["The slab was started in the crystal's magnetic order, and no other was tried at the face.", "The surface stress is rough: in our test on one face of a metal, it went from 0.8 to 1.9 N/m with the mesh and the thickness.", "The moments are sizes, for each element's outermost atoms, however deep those lie. Each is within a sphere whose radius is about 0.4 of its atom's shortest bond, so a change in that bond at the face changes the value by that alone.", "The cut breaks 20.8 Co–Ge (2.41 to 2.72 Å), 10.4 Co–Co (2.51 Å), 10.4 Sc–Co (3.05 to 3.25 Å) and 7.8 Sc–Ge (2.89 Å) bonds per nm², for the two new faces together.", "The slab's two sides differ, so its energy and stress are their means, and any pair of numbers is in the order of the terminations.", "The slab is bare and stoichiometric. A learned potential (PET-OMat) chose its cut and starting positions, from which r²SCAN relaxed it, with its middle held. A reconstruction may have been missed, and no other thickness was tried.", "The remaining notes are on the crystal's structure and ground state.", "r²SCAN puts the magnetic metals Cr, Fe and Co too low in energy beside many of their compounds, so one that has been made can seem unstable, most of all where that element is among its competing phases."], "caution": "The crystal's structure or ground state is in some doubt; see the notes after the results.", "values": {"mean_surface_energy_J_per_m2": 1.63, "work_function_eV": [4.77, 4.16], "mean_tensile_surface_stress_averaged_over_directions_N_per_m": 0.6, "outer_atoms_move_out_from_slab_middle_A": [{"Ge": {"least": -0.03, "greatest": 0.11}}, {"Sc": -0.08, "Co": 0.0, "Ge": -0.01}], "moment_within_spheres_of_topmost_atoms_μB": [{"Co": 1.0}, {"Co": 1.57}], "their_moment_within_spheres_in_the_crystal_μB": [{"Co": 0.06}, {"Co": 0.34}]}, "structure": {"cell": {"a": 5.004, "c": 7.693}, "sites": [["Sc", "1a", 0, 0, 0], ["Co", "6i", 0.4746, 0, 0.2495], ["Ge", "2c", "1/3", "2/3", 0], ["Ge", "2d", "1/3", "2/3", 0.5], ["Ge", "2e", 0, 0, 0.3407]], "relaxed_in": "r²SCAN", "starting_structure": "a calculated one from the Materials Project", "slab": {"atoms": 52, "thickness_A": 17.3, "surface_cell": {"a": 5.0, "b": 7.69, "gamma": 90.0}}}, "ground_state": {"method": "r²SCAN", "program": "dft", "energy_above_hull_meV_per_atom": 31, "magnetic_order": "antiferromagnetic"}, "notes_on_the_results": {"notes": ["The remaining notes are on the crystal's structure and ground state.", "The crystal's relaxation began in space group P6/mmm with 13 atoms in the primitive cell, and didn't keep that symmetry.", "DFT often gives a metal weak moments that the real one lacks, so this one's may not be real."]}, "run_times": {"this_property": ["The learned potential PET-OMat, first guess at the structure, which DFT may not use (26 atoms): 9 s on 4 vCPUs (AMD EPYC).", "The learned potential PET-OMat, screening and relaxations of candidate slabs, 3 runs (at most 96 atoms): from 54 s (1 face) to 3.0 min (6 faces) on 16 vCPUs (AMD EPYC), summing to 5.3 min.", "r²SCAN relaxation in a fixed cell, 5 runs (spin-polarised, cell with vacuum): from 7.2 min (52 atoms, 40 k-points, 9 steps) to 18 min (52 atoms, 40 k-points, 7 steps) on 16 vCPUs (AMD EPYC), summing to 68 min.", "r²SCAN single point, 8 runs (spin-polarised): from 4.6 min (52 atoms, 77 k-points, cell with vacuum) to 20 min (78 atoms, 36 k-points, cell with vacuum) on 16 vCPUs (AMD EPYC), summing to 83 min.", "Together these used 42 vCPU-hours.", "These runs were for 5 cuts of its faces together."]}}